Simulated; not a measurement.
{"what": "The passage of one Sr atom through monolayer 1H-WS₂ with two S vacancies, one in each face and as close as they can be.", "series": ["Metals through monolayer 1H-WS₂ with two S vacancies, one in each face and as close as they can be (the metal changes)", "Sr through openings in monolayer 1H-WS₂ (the opening changes)", "Sr through sheets with two chalcogen vacancies, one in each face and as close as they can be (the sheet changes)"], "method": "Plane-wave PAW DFT in our DFT code, with a smooth cutoff about 330 eV, Gaussian smearing of 0.01 eV, a dipole correction and a search for lower electronic states at each minimum and top. Structures, and every value that names no other method, are from r²SCAN+rVV10 on Γ alone, at its own lattice constant. The values of HSE06+rVV10, rev-vdW-DF2, RPBE are single points at those structures, and not their own minima or saddles. HSE06's rVV10 has our DFT code's own fitted damping. RPBE has no dispersion. Each value under energies includes the change that r²SCAN+rVV10 gave on a Γ-centred 3×3 k-mesh. The periodic cell is neutral, with one guest, and the sheet free-standing, with no substrate, metal film or field. Energies are static, with no zero-point or thermal terms, and with collinear spin and no spin–orbit coupling.", "search": "The learned potential PET-MAD-S 1.6 proposed the structures: it dropped the atom on up to ten spots of each face (or of one, where they're alike) and put it at 16 random places in the sheet, all within 2.4 Å of the defect's middle, and relaxed 9 ways through, of which 3 had their minima relaxed in DFT. The minima and tops given here were then relaxed in r²SCAN+rVV10, with every atom free and the cell fixed, the tops by a climbing elastic band. The atom was also dropped into the widest channel in r²SCAN+rVV10 itself. The path is the lowest over all those hops, which may be joined through copies by symmetry. Hops that looked far lower than the highest weren't climbed. No path was tried on which the atom stays behind in place of one of the sheet's, so a lower route may exist.", "lab_check": "The barriers are unchecked, as we found no measured one for a metal's passage through a known opening. Against related measurements, mostly on supported sheets or bulk crystals, r²SCAN+rVV10 missed two of our marks. Taking a top under the free atom's energy plus 0.3 eV as passable, it gave 4 of 5 reported outcomes (3 of them inferred with DFT's help), but not the only one that was blocked, Au at bilayer silica. For K on graphene it gave a binding 46% (0.46 eV) stronger, and a height just over 7% lower, than those on graphite, against marks of 25% and 7%. It met our marks on 6 bond lengths in graphene's holes (1.2% off on average; 4 are EXAFS fits of N-doped carbon powders) and on adatoms' sites and magnetism (5 of 6 right, but not Co's site).", "known_errors": "The search can miss a lower path or minimum. A second one, with other random starts and twice the effort, moved 5 of 58 random cases' barriers by over 0.1 eV: one down by 0.4 eV (53%), and four up by 8 to 14%. Another learned potential led DFT to a barrier over 0.1 eV lower in 2 of 27 (by 4 to 5%), and to such a deeper minimum in 1 of 28 (by 7% of its binding). Cells about twice as large moved 10 barriers by 0.05 eV on average (1.5% of their mean, but 45% of the smallest), and their binding energies by up to 7%, though the cases that depend most on the k-mesh weren't among them. In 4 cases VASP, on the same structures, differed by up to 0.02 eV in the barrier (at most 8%) and up to 0.13 eV in the binding energy (29% of that one).", "definitions": "A minimum counts if the guest has pulled none of the sheet's atoms from its place and lies within 3.2 Å of the defect's axis, or else only where no other was found. A landing is the lowest such one that an atom dropped from that side relaxed into, which can lie within the sheet, or at which the proposed paths stopped at over 2.1 Å from the middle on that side, if the way from there has the same top. A barrier is the path's top over that landing, so it leaves out the energy to get away again afterwards. The binding energy is the free atom's and the empty sheet's, less that of the deepest minimum that counts, which needn't lie on the path. A height is over the sheet's middle plane, as that lies about the atom. The solid metal is fcc Sr.", "empty_sheet": {"cell": "W27S52", "unstrained_lattice_constant_A": 3.17, "faces_are_alike": true, "widest_straight_channel_radius_to_the_nuclei_A": 1.73, "cell_moment_muB": {"r²SCAN+rVV10": 0.0, "HSE06+rVV10": 0.0, "rev-vdW-DF2": 0.0, "RPBE": 0.0}, "highest_filled_and_lowest_empty_level_from_the_upper_vacuum_eV": {"r²SCAN+rVV10": [-5.91, -4.51], "HSE06+rVV10": [-6.18, -4.34]}, "about": "This is the lowest form that was found from starts near the plain cut. One whose atoms have hopped to other sites could be lower.", "largest_move_as_the_opening_relaxed_A": 0.19}, "free_atom_moment_muB": {"r²SCAN+rVV10": 0.0, "HSE06+rVV10": 0.0, "rev-vdW-DF2": 0.0, "RPBE": 0.0}, "energies": {"barrier_from_above_eV": {"r²SCAN+rVV10": 8.5, "HSE06+rVV10": 8.19, "rev-vdW-DF2": 8.33, "RPBE": 8.88}, "binding_energy_eV": {"r²SCAN+rVV10": 3.59, "HSE06+rVV10": 3.52, "rev-vdW-DF2": 3.04, "RPBE": 2.41}, "top_over_the_free_atom_eV": {"r²SCAN+rVV10": 4.91, "HSE06+rVV10": 4.67, "rev-vdW-DF2": 5.3, "RPBE": 6.48}, "deepest_minimum_over_the_solid_metal_eV": {"r²SCAN+rVV10": -1.61}, "top_over_the_solid_metal_eV": {"r²SCAN+rVV10": 6.88}, "deepest_minimum_over_an_adatom_on_the_perfect_sheet_eV": {"r²SCAN+rVV10": -2.34, "HSE06+rVV10": -2.48, "rev-vdW-DF2": -2.18, "RPBE": -2.18}, "top_over_an_adatom_on_the_perfect_sheet_eV": {"r²SCAN+rVV10": 6.16, "HSE06+rVV10": 5.71, "rev-vdW-DF2": 6.15, "RPBE": 6.71}}, "agreement": {"barrier_from_above": "The 4 functionals span 0.69 eV (8% of r²SCAN+rVV10's value), and agree on the sign.", "binding_energy": "The 4 functionals span 1.18 eV (33% of r²SCAN+rVV10's value), and agree on the sign.", "top_over_the_free_atom": "The 4 functionals span 1.81 eV (37% of r²SCAN+rVV10's value), and agree on the sign."}, "rates": {"about": "log₁₀ of the passages a second of an atom at the upper landing, by Arrhenius's law with an assumed, and not calculated, attempt frequency of 10¹³ per second. It leaves out getting away on the far side, and the atom's leaving by easier ways.", "at_100_C": {"r²SCAN+rVV10": -101.8, "HSE06+rVV10": -97.6, "rev-vdW-DF2": -99.5, "RPBE": -106.9, "spread_in_decades": 9.3}, "at_400_C": {"r²SCAN+rVV10": -50.6, "HSE06+rVV10": -48.3, "rev-vdW-DF2": -49.4, "RPBE": -53.5, "spread_in_decades": 5.2}}, "landing_from_above": {"height_A": 2.81, "nearest_neighbours_A": {"S": [3.17, 3.17], "W": [3.27, 3.31, 3.31]}, "guest_hirshfeld_moment_muB": 0.0, "guest_bader_charge_e": 1.52, "largest_move_of_a_sheet_atom_A": 0.17, "cell_moment_muB": {"r²SCAN+rVV10": 0.0, "HSE06+rVV10": 0.0, "rev-vdW-DF2": 0.0, "RPBE": 0.0}, "highest_filled_and_lowest_empty_level_from_the_upper_vacuum_eV": {"r²SCAN+rVV10": [-4.21, -3.37], "HSE06+rVV10": [-4.49, -3.21]}}, "top_of_the_path": {"height_A": -0.0, "nearest_neighbours_A": {"W": [2.47, 2.68, 2.68, 3.36, 3.36], "S": [3.04, 3.04, 3.04, 3.04]}, "guest_hirshfeld_moment_muB": 0.0, "guest_bader_charge_e": 1.03, "sheet_bonds_opened": ["W–W from 2.84 to 4.92 Å", "W–W from 2.84 to 4.92 Å"], "sheet_bonds_made": ["S–W from 4.14 to 2.47 Å", "S–W from 4.14 to 2.47 Å"], "largest_move_of_a_sheet_atom_A": 1.79, "cell_moment_muB": {"r²SCAN+rVV10": 0.0, "HSE06+rVV10": 0.0, "rev-vdW-DF2": 0.0, "RPBE": 0.0}, "highest_filled_and_lowest_empty_level_from_the_upper_vacuum_eV": {"r²SCAN+rVV10": [-5.16, -4.42], "HSE06+rVV10": [-5.49, -4.26]}, "energy_of_bending_the_sheet_alone_eV": 6.41}, "path": {"about": "From above to below, in r²SCAN+rVV10, without the finer mesh. Energies count from the landing from above, and the images' include the smearing's entropy.", "steps": [{"minimum_eV": 0.0, "height_A": 2.81, "nearest_neighbours_A": {"S": [3.17, 3.17], "W": [3.27, 3.31, 3.31]}}, {"hop": "climbed", "top_eV": 8.44, "images_height_A": [2.81, 2.57, 2.25, 1.13, -0.0, -1.19, -2.31, -2.58, -2.81], "images_eV": [0.0, 2.14, 4.1, 7.17, 8.47, 7.04, 4.01, 2.17, 0.0], "images_cell_moment_muB": [0, 0, 0, 0, 0, 0, 0, 0, 0]}, {"minimum_eV": 0.0, "height_A": -2.81, "nearest_neighbours_A": {"S": [3.17, 3.17], "W": [3.27, 3.31, 3.31]}}], "crosses_this_far_from_the_axis_A": 1.0, "higher_paths_tops_eV": [8.67, 8.76]}, "structures": {"about": "Cartesian positions in Å, from r²SCAN+rVV10, of the guest and of 24 of the sheet's atoms about its way.", "cell": [[14.265, 8.236, 0.0], [-14.265, 8.236, 0.0], [0.0, 0.0, 17.0]], "empty": ["W 3.12 -1.80 0.00", "W 1.42 0.82 0.00", "S 3.05 0.02 1.56", "S 3.05 0.02 -1.56", "W 4.71 0.92 0.00", "W -1.42 0.82 0.00", "W -3.15 3.62 0.00", "S -1.54 2.64 1.56", "S -1.54 2.64 -1.56", "W 0.00 3.60 0.00", "S 1.54 2.64 1.56", "S 1.54 2.64 -1.56", "W 3.15 3.62 0.00", "S 4.74 2.74 1.56", "S 4.74 2.74 -1.56", "W -3.12 -1.80 0.00", "S -1.51 -2.65 1.56", "S -1.51 -2.65 -1.56", "W 1.56 -4.54 0.00", "W 0.00 -1.64 0.00", "S 1.51 -2.65 1.56", "S 1.51 -2.65 -1.56", "S -3.05 0.02 1.56", "S -3.05 0.02 -1.56"], "landing_from_above": ["Sr 0.16 0.09 2.78", "W 3.15 -1.77 -0.02", "W 1.51 0.88 -0.09", "S 3.08 0.04 1.53", "S 3.15 0.01 -1.60", "W 4.74 0.93 -0.01", "W -1.48 0.67 -0.04", "W -3.12 3.59 0.01", "S -1.49 2.57 1.54", "S -1.52 2.62 -1.56", "W 0.04 3.61 -0.02", "S 1.57 2.65 1.53", "S 1.59 2.72 -1.60", "W 3.17 3.64 -0.01", "S 4.75 2.75 1.56", "S 4.76 2.75 -1.57", "W -3.19 -1.84 -0.01", "S -1.57 -2.65 1.57", "S -1.58 -2.70 -1.60", "W 1.55 -4.50 0.01", "W -0.16 -1.62 -0.04", "S 1.48 -2.58 1.54", "S 1.51 -2.62 -1.56", "S -3.08 -0.04 1.57", "S -3.12 -0.02 -1.59"], "top_of_the_path": ["Sr 0.84 0.48 0.00", "W 3.19 -1.91 0.00", "W 2.97 1.72 0.00", "S 3.37 -0.09 1.57", "S 3.37 -0.09 -1.57", "W 5.17 0.64 0.00", "W -1.83 0.65 0.00", "W -3.13 3.56 0.00", "S -1.56 2.55 1.54", "S -1.56 2.55 -1.54", "W -0.06 3.72 0.00", "S 1.61 2.96 1.57", "S 1.61 2.96 -1.57", "W 3.13 4.16 0.00", "S 4.67 2.70 1.51", "S 4.67 2.70 -1.51", "W -3.31 -1.91 0.00", "S -1.76 -2.79 1.62", "S -1.76 -2.79 -1.63", "W 1.52 -4.49 0.00", "W -0.35 -1.92 0.00", "S 1.43 -2.62 1.54", "S 1.43 -2.62 -1.54", "S -3.30 -0.13 1.62", "S -3.30 -0.13 -1.63"]}, "run_times": ["relaxation with r²SCAN+rVV10 in our DFT code (3 atoms): 5 s on 8 vCPUs (AMD EPYC).", "starting structures, relaxed by the learned potential PET-MAD-S 1.6 (79 atoms): 45 s on 4 vCPUs (AMD EPYC).", "r²SCAN+rVV10 relaxations in our DFT code, with searches for lower electronic states, 17 runs (79 to 80 atoms): 65 to 166 s each on 16 vCPUs (AMD EPYC, AMD EPYC 9R45, Intel Xeon).", "a search for resting places and paths, by the learned potential PET-MAD-S 1.6 (80 atoms): 667 s on 8 vCPUs (AMD EPYC).", "r²SCAN+rVV10 climbing elastic band in our DFT code, with a search for lower electronic states at its top, 5 runs (80 atoms): 587 to 6,139 s each on 16 vCPUs (Intel Xeon).", "single points in our DFT code, with searches for lower electronic states, by r²SCAN+rVV10, rev-vdW-DF2, RPBE, 4 runs (1 to 80 atoms): 48 to 1,234 s each on 16 vCPUs (AMD EPYC, AMD EPYC 9755, Intel Xeon).", "HSE06+rVV10 single point in our DFT code, started from r²SCAN+rVV10's, with searches for lower electronic states, 2 runs (80 atoms): 36 to 55 s each on one H100.", "single points in our DFT code, with searches for lower electronic states, by r²SCAN+rVV10 (79 atoms): 175 s on 16 vCPUs (Intel Xeon).", "HSE06+rVV10 single point in our DFT code, started from r²SCAN+rVV10's, with searches for lower electronic states, 2 runs (1 to 79 atoms): 14 to 28 s each on one H200.", "r²SCAN+rVV10 relaxation of the solid metal in our DFT code (1 atoms): 120 s on 8 vCPUs (AMD EPYC)."]}